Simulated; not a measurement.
{"formula": "Sr4ZnIn", "space_group": "P4/mmm", "property": "orbital make-up of the electronic states", "method": {"name": "r²SCAN, with Löwdin's projections of the states", "program": "our DFT code", "known_error": "In our tests on 61 crystals, our DFT code and VASP agreed within 0.05 eV on a centre and 1 point on a share nine times in ten, but another choice of orbitals often changes a share by 10 to 60% of itself, and typically moves a centre by 0.1 eV, or by 0.3 for an early metal's d and 0.7 for a metal's p."}, "notes": ["Our DFT code projects the states on free atoms' orbitals, made orthogonal by Löwdin's method, and our own script averages over energy, so counts and shares are approximate.", "A shell's centre is the mean energy of the middle 80% of its filled states, over all its element's atoms, and its marks are the means around their 10% and 90% points. Its count includes its share of the bonds, so a formally empty shell has one too.", "In our tests against measurement (in arXiv:1505.05245 and arXiv:2007.11150), r²SCAN put the d states of Zn and Cd 1.6 to 3.2 eV too high.", "Energies are from the Fermi level, and states are counted down to −17 eV. A shell may have gaps between its marks, so its centre is a mean and needn't be a level. Weight in a distant band can pull a mark far out, and the centre too.", "Densities of states are of both spins, and are converged to about 5%, except beside narrow peaks and in dips. Those at the Fermi level are averaged over about 0.1 eV, so beside a steep edge they take in its tail.", "The rest of the states lies in shells that aren't named, such as most elements' outer s, or in no orbital, as between the atoms. Most metals' empty p shells aren't projected on, so their neighbours' counts and shares take in part of that weight.", "The empty d shell of Sr is projected on for the shares, and not for the counts.", "The d shell of Sr is wide enough to take in part of the neighbours' states, so its weight at the Fermi level can be too high.", "These states are calculated without spin–orbit coupling, which would split In 5p."], "structure": {"cell": {"a": 4.007, "c": 14.718}, "sites": [["Sr", "2g", 0, 0, 0.3627], ["Sr", "2h", 0.5, 0.5, 0.1262], ["Zn", "1a", 0, 0, 0], ["In", "1d", 0.5, 0.5, 0.5]], "relaxed_in": "r²SCAN", "starting_structure": "a calculated one from the Alexandria database"}, "values": {"filled_shells": {"Zn 3d": {"electrons_per_atom": 10.0, "centre_eV": -7.11, "lower_mark_eV": -7.2, "upper_mark_eV": -7.1}, "In 5s": {"electrons_per_atom": 1.7, "centre_eV": -5.12, "lower_mark_eV": -6.2, "upper_mark_eV": -2.4}, "In 5p": {"electrons_per_atom": 3.0, "centre_eV": -1.19, "lower_mark_eV": -2.8, "upper_mark_eV": -0.3}}, "states_at_the_fermi_level_per_eV_per_atom": 0.54, "mean_states_per_eV_per_atom_in_ranges_from_the_fermi_level": {"−1.5 to 0 eV": 0.71, "−0.3 to 0 eV": 0.63, "0 to 0.3 eV": 0.61, "0 to 1.5 eV": 0.88}, "shares_at_the_fermi_level_percent": {"Sr 4d": 62, "In 5p": 15, "In 5s": 1, "the rest": 21}, "states_at_the_fermi_level_per_eV_per_atom_of_its_element": {"Sr 4d": 0.5, "Zn 3d": 0.005, "In 5s": 0.046, "In 5p": 0.48}}, "ground_state": {"method": "r²SCAN", "program": "our DFT code", "energy_above_hull_meV_per_atom": null, "magnetic_order": "antiferromagnetic"}, "notes_on_the_results": {"notes": ["Within 1.5 eV of the Fermi level the density of states, per eV and atom and averaged over about 0.1 eV, is highest (1.25) at +1.15 eV. Within 1.5 eV of the Fermi level it is lowest (0.50) at −1.20 eV.", "The remaining notes are on the crystal's structure and ground state.", "The spin density's absolute value adds up to 1.15 μB per formula unit, and the moments within atomic spheres, without their signs, to 0.15. Before it's relaxed, this state lies 4.3 meV per atom below the one without spin, and 4.0 on a finer k-mesh. DFT often gives a metal weak moments that the real one lacks, so this one's may not be real.", "The lowest ferrimagnetic state lies 2.4 meV per atom above this one, with the full k-points and before either is relaxed.", "The energy above the hull has no value, since the competing phases weren't searched for spins that no one atom holds, which could lower them too. The crystal's state without spin lies at least 39 meV per atom above the hull, by our list of measured and predicted phases in the same method, and perhaps much more."]}, "run_times": {"this_property": ["Our DFT code, r²SCAN single point with density of states, 2 runs (12 atoms, 243 k-points, 768-point k-mesh for the density of states, spin-polarised): 4.9 to 7.3 min each on 4 vCPUs (Intel Xeon).", "Our DFT code, r²SCAN single point with density of states, 2 runs (12 atoms, 243 k-points, 768-point k-mesh for the density of states, spin-polarised): 1.8 to 2.7 min each on 16 vCPUs (Intel Xeon).", "Together these used 2.0 vCPU-hours.", "Of these, the runs added for the analysis of the shells (methods run: r²SCAN) used 62 vCPU-minutes.", "Of these, the runs added for the analysis of the Fermi level (methods run: r²SCAN) used 58 vCPU-minutes.", "A calculation may also rest on runs that weren't added for it."]}}